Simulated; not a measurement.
{"material": "Mg₂Y on 4H-SiC(0001)", "family": "contacts to silicon carbide", "design": {"semiconductor": "4H-SiC", "face": "(0001)", "contact": "Mg2Y"}, "name": "Mg₂Y on 4H-SiC(0001)", "semiconductor": "4H-SiC", "semiconductor_face": "(0001)", "contact": "Mg2Y", "contact_structure": "relaxed from COD 1538856", "contact_space_group": "P6_3/mmc", "spin": "none, so any magnetic order is left out", "terminating_element": null, "segregated_element": null, "method": "Periodic cells of alternating semiconductor and contact, each with two interfaces and its own orientation of the contact, which takes the strain. The learned potential PET-MAD chose each cell's endings and arrangement. Our DFT code then relaxed all but the semiconductor's middle in r²SCAN (PAW, 480 eV). A barrier joins r²SCAN's Fermi level to the bulk's HSE06 band edges through the electrostatic potential in that middle, with spin–orbit coupling in the valence edge. It is the named face's, and the interface energy is the mean of that face's and the opposite one's. The interface energy is against the bulk semiconductor and the strained contact, whose strain energy is the learned potential's, at the chemical potentials given, which are in the middle of any range that is left free, and against the pure element for any added atoms. That with no reservoir has each cell at the potentials that favour it least, of those that the two crystals allow. A relaxation has settled once its forces are under 0.12 eV/Å and the next step promises under 0.03 eV, or once they are under 0.35 eV/Å and two steps have gained under 0.03 eV.", "check_against_measurements": {"summary": "This method failed its comparison with measurements on such contacts. Against 8 published barriers of cleanly laid or reacted contacts on bare 6H-SiC, it was 0.39 eV off (root mean square), and 0.18 eV too high on average. Seven more, on oxygen-covered 3C-SiC, were 0.71 eV too low. Over all 15, the difference between two contacts was 0.51 eV off, which is worse than the 0.41 eV of predicting none, and had the right sign in only 12 of 23 pairs that differ by 0.2 eV or more. Most compounds, and interface energies, are unchecked. The calculated gaps are 0.11 to 0.14 eV under the measured ones in Hara's thesis (Kyoto University). So these values are this method's, and aren't known to be a real contact's.", "properties": {}}, "notes": ["with one cell, the barrier is that of the arrangement found, and another search could give a different one", "on this polar face the barrier is rough, as the potential's slope in the semiconductor's middle is followed in a straight line to the face", "every interface is clean and at 0 K; the search lets the outer 3 to 4 Å of each crystal mix, which for a reactive metal can take up most or all of the contact, as that may be only 11 Å thick", "the search is short and can miss the lowest arrangement, and the barriers have no image lowering or band bending", "the k-mesh is shifted to leave out the zone's centre, so states at a band's very edge aren't sampled; a negative barrier means that the Fermi level lies in the band, and its size is rough", "VASP supplied the band edges' small steps from the k-mesh to the true extrema, and the spin–orbit shift", "the search could add or remove outer atoms, so the element that meets the contact needn't be the one that usually ends this face"], "electron_barrier_eV": 2.08, "hole_barrier_eV": 1.06, "hse06_band_gap_eV": 3.14, "interface_energy_J_per_m2": 0.92, "interface_energy_with_no_reservoir_J_per_m2": 1.07, "values_are": "means over the cells", "cells_without_a_result": 0, "barrier_standard_error_eV": 0.27, "barrier_standard_error_is": "from the 0.27 eV by which such a contact's cells usually scatter", "chemical_potentials_against_the_elements_eV": {"Si": -0.36, "C": -0.36, "Mg": -0.09, "Y": -0.18}, "cells": [{"contact_face": "(0001)", "contact_strains_percent": [1.6, 1.6], "area_angstrom2": 32.8, "formula": "C36Mg13Si35Y8", "electron_barrier_eV": 2.08, "hole_barrier_eV": 1.06, "interface_energy_J_per_m2": 0.92, "rough_electron_barrier_at_the_opposite_face_eV": 1.51, "k_mesh": [6, 6, 1], "largest_force_eV_per_angstrom": 0.106, "relaxation_settled": true, "thickest_mixed_layer_angstrom": 0.0, "contact_atoms": 21, "contact_atoms_over_3.6_angstrom_from_the_semiconductors": 15, "structure_from_the_learned_potential": {"lattice_angstrom": [[6.152, 0.0, 0.0], [-3.076, 5.327, 0.0], [0.027, -1.777, 39.473]], "species": ["Mg", "Mg", "Mg", "Y", "Mg", "Y", "C", "C", "C", "C", "Si", "Si", "Si", "Si", "C", "C", "C", "C", "Si", "Si", "Si", "Si", "C", "C", "C", "C", "Si", "Si", "Si", "Si", "C", "C", "C", "C", "Si", "Si", "Si", "Si", "C", "C", "C", "C", "Si", "Si", "Si", "Si", "C", "C", "C", "C", "Si", "Si", "Si", "Si", "C", "C", "C", "C", "Si", "Si", "Si", "Si", "C", "C", "C", "C", "Si", "Si", "Si", "Si", "C", "C", "C", "C", "Si", "Si", "Si", "Y", "Mg", "Y", "Mg", "Mg", "Mg", "Y", "Mg", "Y", "Mg", "Mg", "Mg", "Y", "Mg", "Y"], "cartesian_positions_angstrom": [[1.518, 4.474, -14.887], [3.083, 1.767, -14.878], [-0.046, 1.764, -14.883], [-1.553, 4.446, -12.535], [1.518, 2.676, -12.509], [4.604, 0.89, -12.071], [-0.018, 5.316, -10.449], [-3.064, 5.317, -10.45], [-1.54, 2.679, -10.449], [1.536, 2.662, -10.352], [1.536, 4.403, -9.785], [0.03, 1.791, -9.786], [3.042, 1.792, -9.785], [-1.54, 4.436, -9.739], [1.537, 4.444, -7.878], [3.08, 1.771, -7.878], [-0.008, 1.77, -7.878], [-1.54, 4.438, -7.857], [4.612, 0.885, -7.248], [3.07, 3.547, -7.244], [1.537, 0.892, -7.244], [0.004, 3.546, -7.246], [0.002, 3.55, -5.351], [1.538, 0.888, -5.35], [3.075, 3.55, -5.349], [4.614, 0.887, -5.351], [1.538, 4.439, -4.727], [3.077, 1.774, -4.727], [-1.537, 4.438, -4.728], [-0.0, 1.774, -4.727], [1.538, 4.44, -2.836], [3.076, 1.776, -2.836], [-1.538, 4.44, -2.836], [0.0, 1.776, -2.836], [0.0, 0.0, -2.205], [-1.538, 2.664, -2.205], [3.076, 0.0, -2.205], [1.538, 2.664, -2.205], [0.0, 0.0, -0.312], [-1.538, 2.664, -0.312], [3.076, 0.0, -0.312], [1.538, 2.664, -0.312], [1.538, 4.44, 0.312], [3.076, 1.776, 0.312], [-1.538, 4.44, 0.312], [0.0, 1.776, 0.312], [1.538, 4.44, 2.199], [3.076, 1.776, 2.199], [-1.538, 4.44, 2.199], [0.0, 1.776, 2.199], [0.0, 3.552, 2.83], [1.538, 0.888, 2.83], [3.076, 3.552, 2.83], [4.614, 0.888, 2.83], [0.002, 3.552, 4.724], [1.539, 0.888, 4.726], [3.076, 3.552, 4.724], [4.615, 0.888, 4.724], [1.539, 4.44, 5.352], [3.078, 1.776, 5.352], [-1.537, 4.439, 5.352], [0.0, 1.776, 5.352], [1.539, 4.442, 7.232], [-1.538, 4.442, 7.24], [0.0, 1.778, 7.241], [3.076, 1.778, 7.241], [-1.538, 2.667, 7.85], [0.013, 5.322, 7.895], [1.538, 2.681, 7.895], [3.063, 5.322, 7.896], [1.536, 2.639, 9.744], [3.051, 0.016, 9.744], [0.02, 0.016, 9.744], [4.612, 2.665, 9.8], [3.041, 1.758, 10.3], [0.032, 1.759, 10.301], [-1.54, 4.479, 10.302], [1.533, 4.44, 11.213], [1.537, 0.886, 12.563], [-1.537, 2.665, 12.848], [1.539, 2.724, 14.934], [3.026, 5.302, 14.937], [0.051, 5.302, 14.937], [-1.535, 2.669, 16.673], [1.543, 0.893, 17.353], [1.543, 4.443, 17.949], [-1.528, 4.398, 19.778], [-0.032, 1.804, 19.781], [3.123, 1.803, 19.78], [1.546, 4.442, 21.591], [1.548, 0.891, 22.205], [-1.529, 2.67, 22.888]]}, "structure_relaxed_in_r2scan": {"lattice_angstrom": [[6.152, 0.0, 0.0], [-3.076, 5.327, 0.0], [0.025, -1.779, 39.505]], "species": ["Mg", "Mg", "Mg", "Y", "Mg", "Y", "C", "C", "C", "C", "Si", "Si", "Si", "Si", "C", "C", "C", "C", "Si", "Si", "Si", "Si", "C", "C", "C", "C", "Si", "Si", "Si", "Si", "C", "C", "C", "C", "Si", "Si", "Si", "Si", "C", "C", "C", "C", "Si", "Si", "Si", "Si", "C", "C", "C", "C", "Si", "Si", "Si", "Si", "C", "C", "C", "C", "Si", "Si", "Si", "Si", "C", "C", "C", "C", "Si", "Si", "Si", "Si", "C", "C", "C", "C", "Si", "Si", "Si", "Y", "Mg", "Y", "Mg", "Mg", "Mg", "Y", "Mg", "Y", "Mg", "Mg", "Mg", "Y", "Mg", "Y"], "cartesian_positions_angstrom": [[1.535, 4.474, -14.883], [3.097, 1.759, -14.881], [-0.034, 1.758, -14.883], [-1.542, 4.44, -12.517], [1.546, 2.657, -12.469], [4.604, 0.892, -12.019], [-0.025, 5.316, -10.458], [-3.058, 5.317, -10.46], [-1.541, 2.69, -10.458], [1.534, 2.666, -10.338], [1.535, 4.4, -9.775], [0.032, 1.798, -9.776], [3.036, 1.798, -9.774], [-1.542, 4.441, -9.727], [1.536, 4.45, -7.878], [3.082, 1.771, -7.878], [-0.01, 1.772, -7.878], [-1.54, 4.44, -7.862], [4.612, 0.888, -7.238], [3.069, 3.549, -7.243], [1.536, 0.894, -7.243], [0.003, 3.549, -7.242], [-0.0, 3.551, -5.351], [1.537, 0.889, -5.352], [3.073, 3.551, -5.352], [4.612, 0.888, -5.346], [1.537, 4.44, -4.721], [3.075, 1.776, -4.721], [-1.539, 4.44, -4.724], [-0.002, 1.775, -4.721], [1.538, 4.44, -2.836], [3.076, 1.776, -2.836], [-1.538, 4.44, -2.836], [0.0, 1.776, -2.836], [0.0, 0.0, -2.205], [-1.538, 2.664, -2.205], [3.076, 0.0, -2.205], [1.538, 2.664, -2.205], [0.0, 0.0, -0.312], [-1.538, 2.664, -0.312], [3.076, 0.0, -0.312], [1.538, 2.664, -0.312], [1.538, 4.44, 0.312], [3.076, 1.776, 0.312], [-1.538, 4.44, 0.312], [0.0, 1.776, 0.312], [1.538, 4.44, 2.199], [3.076, 1.776, 2.199], [-1.538, 4.44, 2.199], [0.0, 1.776, 2.199], [0.0, 3.552, 2.83], [1.538, 0.888, 2.83], [3.076, 3.552, 2.83], [4.614, 0.888, 2.83], [-0.001, 3.552, 4.723], [1.537, 0.889, 4.73], [3.076, 3.552, 4.723], [4.613, 0.89, 4.723], [1.537, 4.44, 5.348], [3.077, 1.778, 5.352], [-1.539, 4.438, 5.351], [-0.002, 1.778, 5.352], [1.538, 4.44, 7.23], [-1.538, 4.437, 7.244], [-0.003, 1.778, 7.245], [3.078, 1.778, 7.244], [-1.538, 2.664, 7.853], [0.009, 5.322, 7.881], [1.537, 2.675, 7.882], [3.066, 5.323, 7.882], [1.537, 2.634, 9.745], [3.047, 0.017, 9.744], [0.026, 0.016, 9.745], [4.614, 2.664, 9.813], [3.048, 1.762, 10.324], [0.028, 1.76, 10.327], [-1.539, 4.471, 10.324], [1.537, 4.44, 11.205], [1.542, 0.884, 12.514], [-1.534, 2.662, 12.779], [1.535, 2.719, 14.882], [3.03, 5.306, 14.888], [0.045, 5.305, 14.903], [-1.541, 2.671, 16.646], [1.538, 0.894, 17.345], [1.545, 4.441, 17.949], [-1.533, 4.391, 19.785], [-0.035, 1.803, 19.79], [3.126, 1.806, 19.785], [1.559, 4.435, 21.584], [1.555, 0.886, 22.219], [-1.519, 2.661, 22.931]]}}], "notes_on_the_results": {"notes": ["the search could add or remove atoms at the chemical potentials given, as if from a reservoir, and the interface energy includes what that gained; had the two crystals been their only source, with pure elements left over, the same cells would give 1.07 J/m², or less if those elements reacted in turn"]}, "run_times": ["structure search with the learned potential PET-MAD (92 atoms): 353 s on 16 vCPUs (Intel Xeon).", "r²SCAN relaxation in our DFT code (92 atoms): 89 s on 16 vCPUs (AMD EPYC).", "r²SCAN single point in our DFT code (92 atoms): 186 s on 16 vCPUs (AMD EPYC)."]}